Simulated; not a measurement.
{"formula": "HfO2", "space_group": "P2_1/c", "property": "a dopant's or impurity's charge states, levels and formation energy", "of": {"defect": "interstitial Cr"}, "series": ["Guests between the atoms in HfO2 (P2_1/c)", "Cr between the atoms in different crystals"], "results": {"r²SCAN": {"method": {"name": "r²SCAN supercell at one k-point, searched from several starting structures in PBEsol, corrected for its size, and set against HSE06's band edges", "program": "VASP 6.6.1 for the supercells and the alignment of the band edges, and our DFT code for the host's permittivities, gap in HSE06 and competing phases, with our own scripts for the search, the relaxations and the size correction", "known_error": "As it's run here, against 10 measured levels of interstitials (all in Si or Ge), this method was 0.08 eV off on average, or 7% of the gap (18% at worst), where guessing mid-gap is 27% off. Any that it didn't find in the gap (2) count as at its edge. That passed our mark. The tests of the method as it's run here weren't blind: the calculation, and our rules for which values count, were refined after results on those cases had been seen, though nothing was fitted to them. Formation energies were checked only for 8 interstitial 3d metals in Si, and were 0.43 eV (16%) from measured ones on average, and mostly too low.", "formation_energies": "They are VASP's, all lowered by 0.05 eV, which is our DFT code's difference from it on single points at a charge of +2, each with its own elements. That is because VASP's PAW files here are lighter. At a charge of +5 the shifted energy still lies about 0.18 eV above our DFT code's."}, "values": {"host_band_gap_in_HSE06_eV": 5.68, "stable_charges": [5, 4, 3, 2, 1, 0, -1, -2], "transition_levels": [{"charges": "+5/+4", "above_valence_band_eV": 0.17, "below_conduction_band_eV": 5.52}, {"charges": "+4/+3", "above_valence_band_eV": 0.85, "below_conduction_band_eV": 4.84}, {"charges": "+3/+2", "above_valence_band_eV": 2.16, "below_conduction_band_eV": 3.52}, {"charges": "+2/+1", "above_valence_band_eV": 3.62, "below_conduction_band_eV": 2.06}, {"charges": "+1/0", "above_valence_band_eV": 4.89, "below_conduction_band_eV": 0.79}, {"charges": "0/-1", "above_valence_band_eV": 5.18, "below_conduction_band_eV": 0.51}, {"charges": "-1/-2", "above_valence_band_eV": 5.43, "below_conduction_band_eV": 0.25}], "formation_energy_with_fermi_level_at_valence_band_top_eV": {"+6": -6.92, "+5": -7.34, "+4": -7.17, "+3": -6.33, "+2": -4.16, "+1": -0.54, "0": 4.35, "-1": 9.53, "-2": 14.96}, "formation_energy_with_fermi_level_in_mid_gap_eV": 1.52, "growth_for_these_energies": {"favours_the_defect": "most", "chemical_potentials_from_elements_at_0_K_eV": {"Cr": 0.0}, "in_equilibrium_with": ["elemental Cr"]}, "unpaired_electrons": {"+5": 1, "+4": 2, "+3": 3, "+2": 4, "+1": 3, "0": 2, "-1": null, "-2": 2}, "capture_of_a_carrier": {"charge_before": 3, "captures": "electron", "zero_phonon_line_eV": 3.52, "relaxation_energy_eV": 1.4, "mean_phonon_energy_meV": 55, "huang_rhys_factor": 25.7, "classical_barrier_to_nonradiative_capture_eV": 0.8, "emission_peak_if_radiative_eV": 2.12, "emission_width_at_300_K_eV": 0.74}}, "bader_charges": {"method": "Bader's partition of r²SCAN's density in our DFT code, on VASP's structures and spins, in units of e. They are usually much smaller than formal charges.", "by_the_cell's_charge": {"+5": {"guest": 2.08, "nearest_neighbours": [{"element": "O", "count": 5, "mean_charge": -1.16, "in_the_perfect_crystal": -1.35}]}, "+4": {"guest": 1.93, "nearest_neighbours": [{"element": "O", "count": 5, "mean_charge": -1.24, "in_the_perfect_crystal": -1.35}]}, "+3": {"guest": 1.74, "nearest_neighbours": [{"element": "O", "count": 5, "mean_charge": -1.32, "in_the_perfect_crystal": -1.35}]}, "+2": {"guest": 1.37, "nearest_neighbours": [{"element": "O", "count": 4, "mean_charge": -1.34, "in_the_perfect_crystal": -1.34}]}, "+1": {"guest": 1.06, "nearest_neighbours": [{"element": "O", "count": 4, "mean_charge": -1.35, "in_the_perfect_crystal": -1.34}]}, "0": {"guest": 0.81, "nearest_neighbours": [{"element": "O", "count": 4, "mean_charge": -1.36, "in_the_perfect_crystal": -1.34}]}, "−1": {"guest": 0.72, "nearest_neighbours": [{"element": "Hf", "count": 1, "mean_charge": 2.43, "in_the_perfect_crystal": 2.73}, {"element": "O", "count": 5, "mean_charge": -1.37, "in_the_perfect_crystal": -1.35}]}, "−2": {"guest": 0.38, "nearest_neighbours": [{"element": "O", "count": 4, "mean_charge": -1.38, "in_the_perfect_crystal": -1.36}]}}}, "second_code": {"method": "Our DFT code repeated the stable states in r²SCAN as single points on VASP's structures and spins, with its own PAW files and its own energies of the elements. It then searched each for a lower electronic state, with the spin free and the atoms held. The structures, the band edges, any change in a larger supercell and any hydrogen-like estimate are taken from the first calculation, so those aren't checked.", "levels_above_valence_band": {"(+5/+4)": {"VASP_eV": 0.17, "dft_eV": 0.22, "difference_as_percent_of_the_gap": 0.9}, "(+4/+3)": {"VASP_eV": 0.85, "dft_eV": 0.9, "difference_as_percent_of_the_gap": 0.8}, "(+3/+2)": {"VASP_eV": 2.16, "dft_eV": 2.24, "difference_as_percent_of_the_gap": 1.4}, "(+2/+1)": {"VASP_eV": 3.62, "dft_eV": 3.66, "difference_as_percent_of_the_gap": 0.6}, "(+1/0)": {"VASP_eV": 4.89, "dft_eV": 4.92, "difference_as_percent_of_the_gap": 0.5}, "(0/−1)": {"VASP_eV": 5.18, "dft_eV": 5.19, "difference_as_percent_of_the_gap": 0.2}, "(−1/−2)": {"VASP_eV": 5.43, "dft_eV": 5.44, "difference_as_percent_of_the_gap": 0.1}}, "formation_energy_from_the_elements_in_mid_gap": {"VASP_eV": 1.57, "dft_eV": 1.52, "difference_as_percent": -2.9}, "search_by_charge": {"+5": "It found no state more than 0.05 eV lower.", "+4": "It found no state more than 0.05 eV lower.", "+3": "It found no state more than 0.05 eV lower.", "+2": "It found no state more than 0.05 eV lower.", "+1": "It found no state more than 0.05 eV lower.", "0": "It found no state more than 0.05 eV lower.", "−1": "It found no state more than 0.05 eV lower.", "−2": "It found no state more than 0.05 eV lower."}}}, "HSE06": {"method": {"name": "HSE06 supercell at one k-point, with the atoms relaxed from where r²SCAN left them after a search in PBEsol, and corrected for its size", "program": "Our DFT code, after the semilocal runs in VASP 6.6.1, with our own scripts for the search, the relaxations and the size correction", "known_error": "As it's run here, against 9 measured levels of interstitials (all in Si or Ge), this method was 0.13 eV off on average, or 12% of the gap (28% at worst), where guessing mid-gap is 26% off. Any that it didn't find in the gap (2) count as at its edge. That missed our pass mark, since it lacked over a fifth of the levels. It gave no value for 1 more. The tests of the method as it's run here weren't blind: the calculation, and our rules for which values count, were refined after results on those cases had been seen, though nothing was fitted to them."}, "values": {"host_band_gap_eV": 5.72, "stable_charges": [4, 3, 2, 1, 0, -1], "transition_levels": [{"charges": "+4/+3", "above_valence_band_eV": 0.57, "below_conduction_band_eV": 5.16}, {"charges": "+3/+2", "above_valence_band_eV": 2.02, "below_conduction_band_eV": 3.7}, {"charges": "+2/+1", "above_valence_band_eV": 3.88, "below_conduction_band_eV": 1.84}, {"charges": "+1/0", "above_valence_band_eV": 5.13, "below_conduction_band_eV": 0.59}, {"charges": "0/-1", "above_valence_band_eV": 5.37, "below_conduction_band_eV": 0.35}], "capture_of_a_carrier": {"charge_before": 3, "captures": "electron", "zero_phonon_line_eV": 3.7, "relaxation_energy_eV": 1.49, "mean_phonon_energy_meV": 58, "huang_rhys_factor": 25.8, "classical_barrier_to_nonradiative_capture_eV": 0.83, "emission_peak_if_radiative_eV": 2.22, "emission_width_at_300_K_eV": 0.77}}}, "DD-RSH-CAM": {"method": {"name": "DD-RSH-CAM supercell at one k-point, with the atoms relaxed from where r²SCAN left them after a search in PBEsol, and corrected for its size", "program": "Our DFT code, after the semilocal runs in VASP 6.6.1, with our own scripts for the search, the relaxations and the size correction", "known_error": "As it's run here, against 9 measured levels of interstitials (all in Si or Ge), this method was 0.23 eV off on average, or 20% of the gap (54% at worst), and mostly too high, where guessing mid-gap is 26% off. Any that it didn't find in the gap (2) count as at its edge. That missed our pass mark, since it lacked over a fifth of the levels. It gave no value for 1 more. The tests of the method as it's run here weren't blind: the calculation, and our rules for which values count, were refined after results on those cases had been seen, though nothing was fitted to them."}, "values": {"host_band_gap_eV": 6.84, "stable_charges": [4, 3, 2, 1, 0, -1], "transition_levels": [{"charges": "+4/+3", "above_valence_band_eV": 0.62, "below_conduction_band_eV": 6.22}, {"charges": "+3/+2", "above_valence_band_eV": 2.64, "below_conduction_band_eV": 4.21}, {"charges": "+2/+1", "above_valence_band_eV": 5.02, "below_conduction_band_eV": 1.82}, {"charges": "+1/0", "above_valence_band_eV": 6.04, "below_conduction_band_eV": 0.8}, {"charges": "0/-1", "above_valence_band_eV": 6.2, "below_conduction_band_eV": 0.64}], "capture_of_a_carrier": {"charge_before": 3, "captures": "electron", "zero_phonon_line_eV": 4.21, "relaxation_energy_eV": 1.68, "mean_phonon_energy_meV": 61, "huang_rhys_factor": 27.4, "classical_barrier_to_nonradiative_capture_eV": 0.95, "emission_peak_if_radiative_eV": 2.53, "emission_width_at_300_K_eV": 0.83}}}}, "agreement": "The functionals r²SCAN, HSE06 and DD-RSH-CAM agree that this defect can turn positive (a donor level) or negative (an acceptor level), but not on its charges: in r²SCAN it is stable at a charge of +5, +4, +3, +2, +1, 0, −1 and −2; in HSE06 and DD-RSH-CAM at +4, +3, +2, +1, 0 and −1. A level counts here however deep it is, and needn't dope the crystal. Of the levels that can be compared, (+2/+1) differs most: r²SCAN, HSE06 and DD-RSH-CAM put it 64%, 68% and 73% of the way up their gaps, and differ by 9% of the gap. These results aren't independent: the hybrids start from r²SCAN's structures and spins, or from each other's, and try no other charge, and r²SCAN takes HSE06's band edges.", "formation_energy_from_the_elements_in_mid_gap": {"about": "The guest comes from its element at 0 K, and any atom that it replaces returns to its own, so no compound limits their chemical potentials. The Fermi level is in the middle of HSE06's gap, and each method has its own lowest charge there. The elements have r²SCAN's structures and magnetic orders in each method, but for weak moments and moves worth under 0.05 eV, and any change that r²SCAN found in a larger supercell is added in each. Unless it's noted otherwise, the r²SCAN and rev-vdW-DF2 values are VASP's, shifted by our DFT code's difference from it on single points in r²SCAN. The HSE06 value comes from the same code and supercells as its levels, with no dispersion forces. The rev-vdW-DF2 value comes from single points in VASP on r²SCAN's structures and spins, at each charge within 0.5 eV of the lowest in r²SCAN. HSE06's and rev-vdW-DF2's formation energies haven't been checked against measurements. HSE06's value rests on elemental Cr, and a hybrid is poorly suited to a magnetic metal.", "r²SCAN": {"program": "VASP, shifted towards our DFT code", "charge": 2, "energy_eV": 1.52}, "HSE06": {"program": "our DFT code", "charge": 2, "energy_eV": 1.17, "by_charge_with_fermi_level_at_valence_band_top_eV": {"+4": -7.14, "+3": -6.58, "+2": -4.56, "+1": -0.67, "0": 4.46, "−1": 9.83}}, "rev-vdW-DF2": {"program": "VASP, shifted towards our DFT code", "charge": 2, "energy_eV": 2.1}, "agreement": {"on_the_sign": "they agree", "spread_eV": 0.93, "spread_as_percent_of_the_mean_size": 58}}, "explaining_quantities": {"about": "These are for the first supercell, and the charges that came out stable, except those whose energy is only an estimate. Each functional relaxes from the last one's structure, and stops once it's predicted to gain under 8 meV more (16 in r²SCAN, after its first step), so distances may be a few hundredths of an Å off its own minimum, or still the last one's. One k-point can split bonds that should be equal, by as much as 6% for a soft centre in a narrow gap, and so a splitting of that size doesn't show a real distortion. A guest's move off its site may be false too. Orbitals are Kohn–Sham ones at the supercell's one k-point, which misses the band edges, and count from that functional's own valence-band top with no correction for the cell's charge, so they aren't transition levels. The nearest atoms needn't all be bonded.", "host_band_edges_on_r²SCAN's_structure_with_the_mean_potentials_aligned": {"r²SCAN": {"valence_band_top_eV": 0.0, "conduction_band_bottom_eV": 4.55}, "HSE06": {"valence_band_top_eV": -0.7, "conduction_band_bottom_eV": 4.98}}, "host_static_permittivity_in_r²SCAN_principal_values": [14.6, 18.2, 20.1], "r²SCAN": {"moments_and_shares": "within VASP's atomic spheres", "by_charge": {"+5": {"nearest_atoms_Å": {"O": [1.74, 1.74, 1.8, 1.81, 1.91]}, "largest_move_of_a_host_atom_Å": 0.57, "the_cell's_moment_μB": 1, "moment_on_the_guest_μB": 0.98, "highest_filled_orbital": {"eV": -0.22, "percent_on_the_guest": 2}, "lowest_empty_orbital": {"eV": 0.55, "percent_on_the_guest": 66}}, "+4": {"nearest_atoms_Å": {"O": [1.81, 1.81, 1.85, 1.85, 1.95]}, "largest_move_of_a_host_atom_Å": 0.5, "the_cell's_moment_μB": 2, "moment_on_the_guest_μB": 1.77, "highest_filled_orbital": {"eV": 0.2, "percent_on_the_guest": 59}, "lowest_empty_orbital": {"eV": 1.16, "percent_on_the_guest": 69}}, "+3": {"nearest_atoms_Å": {"O": [1.91, 1.91, 1.91, 1.93, 2.02]}, "largest_move_of_a_host_atom_Å": 0.44, "the_cell's_moment_μB": 3, "moment_on_the_guest_μB": 2.5, "highest_filled_orbital": {"eV": 0.68, "percent_on_the_guest": 68}, "lowest_empty_orbital": {"eV": 2.61, "percent_on_the_guest": 72}}, "+2": {"nearest_atoms_Å": {"O": [1.93, 1.94, 1.96, 1.97]}, "largest_move_of_a_host_atom_Å": 0.33, "the_cell's_moment_μB": 4, "moment_on_the_guest_μB": 3.14, "highest_filled_orbital": {"eV": 1.69, "percent_on_the_guest": 79}, "lowest_empty_orbital": {"eV": 3.59, "percent_on_the_guest": 46}}, "+1": {"nearest_atoms_Å": {"O": [1.97, 1.97, 1.98, 1.99]}, "largest_move_of_a_host_atom_Å": 0.23, "the_cell's_moment_μB": 3, "moment_on_the_guest_μB": 2.5, "highest_filled_orbital": {"eV": 2.89, "percent_on_the_guest": 51}, "lowest_empty_orbital": {"eV": 4.56, "percent_on_the_guest": 25}}, "0": {"nearest_atoms_Å": {"O": [2.01, 2.02, 2.02, 2.04, 2.48], "Hf": [2.46, 2.46]}, "largest_move_of_a_host_atom_Å": 0.23, "the_cell's_moment_μB": 2, "moment_on_the_guest_μB": 1.93, "highest_filled_orbital": {"eV": 3.79, "percent_on_the_guest": 46}, "lowest_empty_orbital": {"eV": 4.6, "percent_on_the_guest": 5}}, "-1": {"is_settled": false, "nearest_atoms_Å": {"O": [2.02, 2.03, 2.08, 2.09, 2.22], "Hf": [2.44, 2.5]}, "largest_move_of_a_host_atom_Å": 0.25, "the_cell's_moment_μB": 1, "moment_on_the_guest_μB": 1.71, "highest_filled_orbital": {"eV": 4.01, "percent_on_the_guest": 19}, "lowest_empty_orbital": {"eV": 4.78, "percent_on_the_guest": 3}}, "-2": {"nearest_atoms_Å": {"O": [1.95, 2.01, 2.07, 2.24]}, "largest_move_of_a_host_atom_Å": 0.3, "the_cell's_moment_μB": 2, "moment_on_the_guest_μB": 1.78, "highest_filled_orbital": {"eV": 3.86, "percent_on_the_guest": 52}, "lowest_empty_orbital": {"eV": 4.79, "percent_on_the_guest": 9}}}}, "HSE06": {"moments_and_shares": "Hirshfeld's and Voronoi's, in our DFT code", "by_charge": {"+4": {"nearest_atoms_Å": {"O": [1.79, 1.79, 1.82, 1.83, 1.95]}, "largest_move_of_a_host_atom_Å": 0.51, "the_cell's_moment_μB": 2, "moment_on_the_guest_μB": 1.78, "highest_filled_orbital": {"eV": -0.18, "percent_on_the_guest": 4}, "lowest_empty_orbital": {"eV": 2.67, "percent_on_the_guest": 65}}, "+3": {"nearest_atoms_Å": {"O": [1.9, 1.9, 1.91, 1.92, 2.01]}, "largest_move_of_a_host_atom_Å": 0.45, "the_cell's_moment_μB": 3, "moment_on_the_guest_μB": 2.6, "highest_filled_orbital": {"eV": 0.12, "percent_on_the_guest": 46}, "lowest_empty_orbital": {"eV": 3.97, "percent_on_the_guest": 64}}, "+2": {"nearest_atoms_Å": {"O": [1.93, 1.94, 1.96, 1.96]}, "largest_move_of_a_host_atom_Å": 0.33, "the_cell's_moment_μB": 4, "moment_on_the_guest_μB": 3.35, "highest_filled_orbital": {"eV": 1.28, "percent_on_the_guest": 71}, "lowest_empty_orbital": {"eV": 4.95, "percent_on_the_guest": 36}}, "+1": {"nearest_atoms_Å": {"O": [1.97, 1.98, 1.98, 1.98]}, "largest_move_of_a_host_atom_Å": 0.24, "the_cell's_moment_μB": 3, "moment_on_the_guest_μB": 2.68, "highest_filled_orbital": {"eV": 3.37, "percent_on_the_guest": 52}, "lowest_empty_orbital": {"eV": 5.81, "percent_on_the_guest": 11}}, "0": {"nearest_atoms_Å": {"O": [2.0, 2.0, 2.01, 2.02], "Hf": [2.47, 2.47]}, "largest_move_of_a_host_atom_Å": 0.21, "the_cell's_moment_μB": 2, "moment_on_the_guest_μB": 2.38, "highest_filled_orbital": {"eV": 4.37, "percent_on_the_guest": 26}, "lowest_empty_orbital": {"eV": 5.8, "percent_on_the_guest": 6}}, "-1": {"nearest_atoms_Å": {"O": [2.02, 2.02, 2.03, 2.05], "Hf": [2.46, 2.48]}, "largest_move_of_a_host_atom_Å": 0.25, "the_cell's_moment_μB": 1, "moment_on_the_guest_μB": 2.2, "highest_filled_orbital": {"eV": 4.73, "percent_on_the_guest": 10}, "lowest_empty_orbital": {"eV": 5.75, "percent_on_the_guest": 7}}}}, "DD-RSH-CAM": {"moments_and_shares": "Hirshfeld's and Voronoi's, in our DFT code", "by_charge": {"+4": {"nearest_atoms_Å": {"O": [1.78, 1.78, 1.8, 1.81, 1.93]}, "largest_move_of_a_host_atom_Å": 0.54, "the_cell's_moment_μB": 2, "moment_on_the_guest_μB": 1.85, "highest_filled_orbital": {"eV": -0.2, "percent_on_the_guest": 0}, "lowest_empty_orbital": {"eV": 4.01, "percent_on_the_guest": 67}}, "+3": {"nearest_atoms_Å": {"O": [1.88, 1.89, 1.9, 1.91, 2.01]}, "largest_move_of_a_host_atom_Å": 0.47, "the_cell's_moment_μB": 3, "moment_on_the_guest_μB": 2.67, "highest_filled_orbital": {"eV": -0.16, "percent_on_the_guest": 2}, "lowest_empty_orbital": {"eV": 5.6, "percent_on_the_guest": 60}}, "+2": {"nearest_atoms_Å": {"O": [1.92, 1.94, 1.95, 1.96]}, "largest_move_of_a_host_atom_Å": 0.33, "the_cell's_moment_μB": 4, "moment_on_the_guest_μB": 3.44, "highest_filled_orbital": {"eV": 0.88, "percent_on_the_guest": 66}, "lowest_empty_orbital": {"eV": 6.37, "percent_on_the_guest": 25}}, "+1": {"nearest_atoms_Å": {"O": [1.97, 1.97, 1.97, 1.98]}, "largest_move_of_a_host_atom_Å": 0.23, "the_cell's_moment_μB": 3, "moment_on_the_guest_μB": 2.88, "highest_filled_orbital": {"eV": 4.19, "percent_on_the_guest": 45}, "lowest_empty_orbital": {"eV": 6.94, "percent_on_the_guest": 4}}, "0": {"nearest_atoms_Å": {"O": [1.98, 1.99, 2.0, 2.01]}, "largest_move_of_a_host_atom_Å": 0.23, "the_cell's_moment_μB": 2, "moment_on_the_guest_μB": 2.74, "highest_filled_orbital": {"eV": 5.01, "percent_on_the_guest": 16}, "lowest_empty_orbital": {"eV": 6.93, "percent_on_the_guest": 6}}, "-1": {"nearest_atoms_Å": {"O": [1.99, 2.0, 2.02, 2.03], "Hf": [2.48, 2.48]}, "largest_move_of_a_host_atom_Å": 0.23, "the_cell's_moment_μB": 1, "moment_on_the_guest_μB": 2.59, "highest_filled_orbital": {"eV": 5.09, "percent_on_the_guest": 9}, "lowest_empty_orbital": {"eV": 6.86, "percent_on_the_guest": 7}}}}}, "structure": {"host": {"relaxed_in": "r²SCAN", "relaxed_by": "our DFT code", "cell": {"a": 5.113, "b": 5.182, "c": 5.295, "beta": 99.47}, "sites": [["Hf", "4e", 0.2237, 0.0419, 0.2917], ["O", "4e", 0.052, 0.7423, 0.5215], ["O", "4e", 0.4299, 0.1661, 0.6561]], "starting_structure": "a measured one from the Crystallography Open Database"}, "defect_in_r²SCAN": {"supercell_vectors_Å": [[5.978, -5.182, -5.23], [5.978, 5.182, -5.23], [3.385, 0.0, 10.441]], "the_16_nearest_atoms_from_the_guest_by_charge_Å": {"+5": [["O", -0.42, 0.53, -1.6], ["O", -0.14, -0.89, 1.49], ["O", 1.63, 0.78, -0.04], ["O", -0.74, 1.46, 0.79], ["O", 0.32, -1.69, -0.82], ["Hf", 1.82, -0.52, -1.83], ["Hf", -2.24, 0.07, 1.62], ["O", -2.47, -1.34, 0.06], ["Hf", -1.59, 2.36, -1.16], ["O", 2.71, -1.49, -0.02], ["Hf", 1.16, -2.69, 1.02], ["Hf", 1.06, 2.7, 1.11], ["O", 1.65, 1.19, 2.48], ["O", -3.07, 1.14, -0.12], ["O", 0.23, 3.18, -0.85], ["Hf", -1.5, -2.95, -1.15]], "+4": [["O", -0.19, -0.94, 1.53], ["O", -0.37, 0.56, -1.68], ["O", -0.77, 1.49, 0.78], ["O", 1.66, 0.82, -0.07], ["O", 0.29, -1.74, -0.83], ["Hf", 1.73, -0.5, -1.85], ["Hf", -2.22, 0.05, 1.62], ["O", -2.5, -1.35, 0.05], ["O", 2.66, -1.48, -0.02], ["Hf", -1.59, 2.32, -1.17], ["Hf", 1.1, -2.66, 1.01], ["Hf", 1.02, 2.69, 1.09], ["O", 1.62, 1.18, 2.47], ["O", -3.08, 1.12, -0.14], ["O", 0.21, 3.21, -0.86], ["Hf", -1.51, -2.96, -1.16]], "+3": [["O", -0.09, -0.89, 1.68], ["O", -0.71, 1.58, 0.81], ["O", -0.22, 0.72, -1.76], ["O", 0.37, -1.7, -0.82], ["O", 1.79, 0.93, -0.06], ["Hf", 1.77, -0.37, -1.81], ["O", -2.35, -1.25, 0.08], ["Hf", -2.08, 0.14, 1.68], ["Hf", 1.16, -2.56, 1.07], ["Hf", -1.47, 2.37, -1.15], ["O", 2.72, -1.4, 0.03], ["Hf", 1.09, 2.73, 1.1], ["O", -3.0, 1.19, -0.11], ["O", 1.7, 1.25, 2.5], ["Hf", -1.42, -2.89, -1.14], ["O", 0.28, 3.33, -0.81]], "+2": [["O", -0.64, 1.63, 0.8], ["O", -0.09, -0.91, 1.71], ["O", -0.12, 0.78, -1.79], ["O", 0.4, -1.73, -0.85], ["O", 2.17, 1.14, -0.19], ["Hf", 1.81, -0.31, -1.78], ["Hf", -2.02, 0.11, 1.63], ["O", -2.46, -1.33, 0.1], ["Hf", 1.19, -2.53, 1.04], ["Hf", -1.41, 2.37, -1.15], ["O", 2.73, -1.36, 0.01], ["Hf", 1.15, 2.76, 1.06], ["O", -2.94, 1.18, -0.12], ["O", 1.74, 1.25, 2.43], ["Hf", -1.37, -2.89, -1.15], ["O", 0.34, 3.36, -0.83]], "+1": [["O", -0.02, -0.9, 1.75], ["O", -0.08, 0.83, -1.79], ["O", -0.57, 1.71, 0.82], ["O", 0.44, -1.75, -0.85], ["Hf", 1.78, -0.25, -1.69], ["Hf", -1.89, 0.15, 1.61], ["O", 2.27, 1.23, -0.15], ["O", -2.43, -1.32, 0.11], ["Hf", 1.23, -2.48, 1.06], ["Hf", -1.34, 2.4, -1.12], ["O", 2.78, -1.31, 0.06], ["O", -2.89, 1.23, -0.12], ["Hf", 1.21, 2.79, 1.07], ["O", 1.8, 1.29, 2.46], ["Hf", -1.32, -2.86, -1.11], ["O", -1.92, -1.37, -2.51]], "0": [["O", 0.35, -1.77, -0.9], ["O", -0.16, -0.99, 1.75], ["O", -0.67, 1.72, 0.82], ["O", -0.09, 0.81, -1.87], ["Hf", 1.7, -0.3, -1.75], ["Hf", -1.94, 0.1, 1.51], ["O", 2.16, 1.19, -0.21], ["Hf", 1.14, -2.45, 0.97], ["O", -2.53, -1.39, 0.05], ["Hf", -1.4, 2.28, -1.13], ["O", 2.78, -1.38, -0.04], ["Hf", 1.12, 2.76, 1.02], ["O", 1.71, 1.24, 2.41], ["O", -3.03, 1.19, -0.17], ["Hf", -1.4, -2.91, -1.16], ["O", 0.34, 3.37, -0.87]], "-1, not settled": [["O", -0.86, 1.65, 0.78], ["O", -0.34, -1.1, 1.67], ["O", -0.22, 0.7, -1.95], ["O", 0.17, -1.85, -0.96], ["O", 1.93, 1.06, -0.28], ["Hf", 1.54, -0.45, -1.85], ["Hf", -2.09, -0.04, 1.37], ["Hf", 1.0, -2.51, 0.87], ["Hf", -1.56, 2.13, -1.2], ["Hf", 0.94, 2.65, 0.94], ["O", 1.52, 1.13, 2.34], ["O", 2.7, -1.53, -0.15], ["O", -2.76, -1.54, -0.03], ["Hf", 3.07, -0.04, 1.33], ["O", 0.17, 3.25, -0.95], ["O", -3.23, 1.07, -0.26]], "-2": [["O", -0.82, -1.42, 1.05], ["O", 1.53, 0.92, -0.94], ["O", -1.36, 1.55, 0.13], ["O", 1.1, 0.99, 1.68], ["Hf", -2.47, -0.19, 0.72], ["Hf", 0.94, -0.64, -2.35], ["Hf", 0.5, 2.55, 0.27], ["Hf", 2.62, -0.23, 0.68], ["Hf", 0.57, -2.66, 0.14], ["O", -0.79, 0.5, -2.64], ["O", -0.18, -2.3, -1.81], ["Hf", 0.04, -0.64, 2.89], ["O", 2.32, -1.73, -0.83], ["O", 1.65, -1.72, 1.96], ["O", -1.69, 0.39, 2.62], ["Hf", -1.97, 2.0, -1.9]]}}}, "notes": {"on all the methods": ["Charges from +6 to −2 were calculated, in a supercell of 72 atoms whose images lie 9.5 Å apart. There, at one mean-value k-point, away from Γ, VASP relaxed 187 defect structures with PBEsol, and then, with r²SCAN, the best at each charge that the defect held. A relaxation stops, often at its first step in the second functional, once it is predicted to gain under 4 meV more in the first or 8 meV in the second (16 after its first step), and that gain is counted. One that runs out of steps may have up to 50 meV left. The size correction (after Kumagai and Oba) uses a static permittivity of 15 to 20 by axis. Of the structures in PBEsol, 108 began from random places, at charges of +6, +5, +4, +3, +2, +1, 0, −1 and −2. Where PBEsol left other forms near the best there, the lowest few were relaxed in r²SCAN too. Last, twelve in PBEsol began from the best structure of a nearby charge. That stage found no clearly lower state that is counted.", "With r²SCAN, VASP also ran the states that are stable or nearly so in a larger supercell, of 144 atoms whose images lie 12.4 Å apart, but not every run there finished and came to rest. So they all keep the first cell's energies.", "Only its likeliest places and some random ones were calculated, so a lower one may have been missed.", "A guest that takes a host atom's site, and leaves that atom between the others, can count as this defect too, but the search often misses such forms. The values aren't compared with those of the two as separate defects, which may cost less.", "Only the nearest neighbours are listed, so longer bonds may be left out.", "Every value leaves out spin–orbit coupling, which in r²SCAN hardly changes the host's gap.", "The host was relaxed with its symmetry kept. On a coarser k-mesh that both codes took, VASP's gap with the supercell's PAW files differs from our DFT code's in HSE06 by −0.087 eV (−1.5%), and in DD-RSH-CAM by −0.165 eV (−2.4%). The conduction-band bottom is set by our DFT code's gap, so depths below it from VASP's cells would change by as much against VASP's own.", "DD-RSH-CAM's share of exact exchange comes from the electronic permittivity in r²SCAN, and wasn't made self-consistent. Fitted to the screening in the random-phase approximation on r²SCAN's bands, its inverse range is 1.51 Å⁻¹.", "The search can still miss a lower structure. In 91 settled defects of a random sample, twelve further random starting structures at each charge that they held lowered the least energy at some Fermi level by over 0.1 eV in 11, in r²SCAN's first supercell. The median of those falls was 0.4 eV (17% of the gap), and the largest 1.9 eV. Counting unstable charges too, 27 of 424 states fell by over 0.1 eV. This record's values include no such further random structures.", "To scale any error here, 0.1 eV is 1.8% of this crystal's gap in HSE06. The tests and other runs of ours that the methods' notes cite mostly used earlier builds of the programs."], "on r²SCAN": ["Aligned by the mean electrostatic potential, HSE06's valence-band top lies 0.70 eV below r²SCAN's, and its conduction-band bottom 0.43 eV above r²SCAN's, whose gap is 4.55 eV with the supercell's settings. Unless it is said below, a deep level stays put while those edges move, so its depth changes by that edge's shift.", "At a charge of +4, with two unpaired electrons and 89% of the atoms' spin on one Cr, it has 5 O at 1.81 to 1.95 Å. At a charge of +3, with three unpaired electrons and 92% of the atoms' spin on one Cr, it has 5 O at 1.91 to 2.02 Å. At a charge of +5, with one unpaired electron and 76% of the atoms' spin on one Cr, it has 5 O at 1.74 to 1.91 Å. At a charge of +2, with four unpaired electrons and 90% of the atoms' spin on one Cr, it has 4 O at 1.93 to 1.97 Å. At a charge of +1, with three unpaired electrons and 89% of the atoms' spin on one Cr, it has 4 O at 1.98 Å.", "At a charge of +3 the defect can capture an electron from the conduction-band bottom, which frees 3.52 eV. The atoms then move, by 2.9 amu^½ Å in mass-weighted distance, and give 1.40 eV to phonons, so the emission peaks at 2.12 eV. Of that relaxation, 0.31 eV is the correction for the cell's size, mostly for the ions' polarisation beyond it. The motion and its forces are only those within the cell. By the forces that set off that motion, the phonons' mean energy is 55 meV, and so the Huang–Rhys factor is 26. That makes the band 0.65 eV wide at half its height in the cold, and 0.74 eV at 300 K. The two states' parabolas cross 0.80 eV up, which is the classical barrier to capture without light. Any error in HSE06's gap passes into these energies. Stiff modes rule the phonons' mean energy, so the Huang–Rhys factor is a lower bound. This isn't the light of a transition within Cr's own d or f shells, which wasn't calculated. In our tests of an earlier version of this method in GaN, emission peaks were 0.15 to 0.9 eV too low, or 4 to 26% of its gap.", "Where Cr has a partly filled d or f shell, its levels are less sure, since r²SCAN misplaces such a shell. The spin isn't settled, since with three unpaired electrons the charge of −1 lies only about 0.08 eV higher than with one. That near the valence-band top, and at so high a charge, (+5/+4) may not lie in the gap at all, given the error of the correction for the cell's size. That near the conduction-band bottom, and at so high a charge, (−1/−2) may not lie in the gap at all, given the error of the correction for the cell's size. At a charge of +5 the correction for the cell's size is 3.9 eV. It takes the charge as a point, and hasn't been tested here at so high a charge, so what rests on that state is less sure than usual.", "With the Fermi level less than 2.11 eV above the valence-band top its energy is below zero, so it would form until it had pushed the Fermi level back.", "At a charge of +6, where it isn't stable, the last carriers may be the band's own, which only so small a cell holds near the defect. The size correction reaches 5.3 eV, so the energy at a charge of +6, +5, +4 and +3 is less sure. The level (+5/+4) lies inside r²SCAN's own valence band, and would leave the gap if it moved with that edge to HSE06's. The level (−1/−2) lies inside r²SCAN's own conduction band, and would leave the gap if it moved with that edge to HSE06's. By this method, the last hole at a charge of +5 is bound hardly more deeply, if at all, than one that traps itself in the perfect crystal, which gains 0.40 eV with its self-interaction avoided. So it may belong or pass to the host, and that charge may not be stable. Its structure at a charge of 0, −1 and −2 isn't described here, and may differ by bonds that are broken or made. HSE06 often makes so wide a gap too narrow, by a few tenths of an eV or, in the widest, by over 2 eV, so levels may lie further from one edge or both than is given, and one just inside the true gap may be missed. The edges' error also passes into the formation energies of charged states, and of those with a shallow or localised carrier.", "The chemical potentials rest on energies at 0 K in r²SCAN, by our DFT code, of the elements, the host and any competing phases, each relaxed within its symmetry and searched for lower magnetic states in small cells. Those phases were picked from lists of known and predicted crystals by earlier calculations and learned potentials' estimates, so one may have been missed. Unmeasured cells that seem to be only the host with a little of the guest weren't counted."], "on HSE06": ["Our DFT code then relaxed the perfect cell and twelve of the defect's structures in HSE06, on the same lattice. The perfect cell's atoms hardly moved. The valence-band top and the gap of 5.72 eV are HSE06's by our DFT code for the crystal's own cell, whose atoms were relaxed likewise, but on a k-mesh and with its symmetry kept. That widened the gap by 0.04 eV.", "At each structure's end our DFT code searched for a lower electronic state, with the net spin free. The atoms were held in that search, so it can miss a state that is lower only once they have moved. For the states that count it found none more than 0.03 eV lower.", "As the Fermi level rises through the gap, the defect's charge goes from +4 to +3, then +2, then +1, then 0, then −1. (+4/+3) lies 0.57 eV above the valence-band top and 5.16 eV below the conduction-band bottom. (+3/+2) lies 2.02 eV above the valence-band top and 3.70 eV below the conduction-band bottom. (+2/+1) lies 3.88 eV above the valence-band top and 1.84 eV below the conduction-band bottom. (+1/0) lies 5.13 eV above the valence-band top and 0.59 eV below the conduction-band bottom. (0/−1) lies 5.37 eV above the valence-band top and 0.35 eV below the conduction-band bottom.", "Counting from the valence-band top, the study from r²SCAN's energies, in HSE06's gap of 5.68 eV on r²SCAN's structure, has (+5/+4) at 0.17 eV; (+4/+3) at 0.85 eV; (+3/+2) at 2.16 eV; (+2/+1) at 3.62 eV; (+1/0) at 4.89 eV; (0/−1) at 5.18 eV; (−1/−2) at 5.43 eV.", "At a charge of +4, with two unpaired electrons and 88% of the atoms' spin on one Cr, it has 5 O at 1.79 to 1.95 Å. At a charge of +3, with three unpaired electrons and 86% of the atoms' spin on one Cr, it has 5 O at 1.90 to 2.01 Å. At a charge of +2, with four unpaired electrons and 84% of the atoms' spin on one Cr, it has 4 O at 1.93 to 1.96 Å. At a charge of +1, with three unpaired electrons and 86% of the atoms' spin on one Cr, it has 4 O at 1.98 Å. At a charge of 0, with two unpaired electrons and 77% of the atoms' spin on one Cr, it has 4 O at 2.01 Å.", "The defect's own relaxation in HSE06 gained 0.10 eV at +6, 0.07 eV at +5, 0.04 eV at +4, 0.01 eV at +3, 0.01 eV at +2, 0.01 eV at +1, 0.10 eV at 0, 0.12 eV at −1 and 0.02 eV at −2.", "At a charge of +3 the defect can capture an electron from the conduction-band bottom, which frees 3.70 eV. The atoms then move, by 2.9 amu^½ Å in mass-weighted distance, and give 1.49 eV to phonons, so the emission peaks at 2.22 eV. Of that relaxation, 0.31 eV is the correction for the cell's size, mostly for the ions' polarisation beyond it. The motion and its forces are only those within the cell. By the forces that set off that motion, the phonons' mean energy is 58 meV, and so the Huang–Rhys factor is 26. That makes the band 0.69 eV wide at half its height in the cold, and 0.77 eV at 300 K. The two states' parabolas cross 0.83 eV up, which is the classical barrier to capture without light. Any error in HSE06's gap passes into these energies. Stiff modes rule the phonons' mean energy, so the Huang–Rhys factor is a lower bound. This isn't the light of a transition within Cr's own d or f shells, which wasn't calculated. This hybrid's light, as it's calculated here, wasn't checked against measurement.", "Where Cr has a partly filled d or f shell, its levels are less sure, since its starting structures and spins come from semilocal functionals, and a hybrid too can misplace such a shell.", "HSE06 often makes so wide a gap too narrow, by a few tenths of an eV or, in the widest, by over 2 eV, so levels may lie further from one edge or both than is given, and one just inside the true gap may be missed."], "on DD-RSH-CAM": ["Our DFT code then relaxed the perfect cell and twelve of the defect's structures in DD-RSH-CAM, on the same lattice. The perfect cell's atoms moved by up to 0.02 Å, which gained 0.04 eV, and the defect's structures were given the same moves beforehand. The valence-band top and the gap of 6.84 eV are DD-RSH-CAM's by our DFT code for the crystal's own cell, whose atoms were relaxed likewise, but on a k-mesh and with its symmetry kept. That widened the gap by 0.09 eV. DD-RSH-CAM's share of exact exchange falls from 100% at short range to 22% at long range, which is the inverse of the crystal's electronic permittivity, and is half way between at 0.3 Å. Where a band edge is made of d levels whose shell isn't full, DD-RSH-CAM's gap can be far too wide: by 1 to 3 eV in the monoxides from MnO to NiO (Liu et al., 2020, J. Phys.: Condens. Matter 32, 015502). In our tests it is 0.7 eV too wide in TiO₂, whose shell is empty, and in LiCoO₂, whose cobalt has no moment, it is 6.5 eV where HSE06 gives 4.2.", "At each structure's end our DFT code searched for a lower electronic state, with the net spin free. The atoms were held in that search, so it can miss a state that is lower only once they have moved. For the states that count it found none more than 0.03 eV lower.", "As the Fermi level rises through the gap, the defect's charge goes from +4 to +3, then +2, then +1, then 0, then −1. (+4/+3) lies 0.62 eV above the valence-band top and 6.22 eV below the conduction-band bottom. (+3/+2) lies 2.64 eV above the valence-band top and 4.21 eV below the conduction-band bottom. (+2/+1) lies 5.02 eV above the valence-band top and 1.82 eV below the conduction-band bottom. (+1/0) lies 6.04 eV above the valence-band top and 0.80 eV below the conduction-band bottom. (0/−1) lies 6.20 eV above the valence-band top and 0.64 eV below the conduction-band bottom.", "Counting from the valence-band top, the study from r²SCAN's energies, in HSE06's gap of 5.7 eV, has (+5/+4) at 0.17 eV; (+4/+3) at 0.85 eV; (+3/+2) at 2.16 eV; (+2/+1) at 3.62 eV; (+1/0) at 4.89 eV; (0/−1) at 5.18 eV; (−1/−2) at 5.43 eV. That puts (+5/+4) 5.52 eV, (+4/+3) 4.84 eV, (+3/+2) 3.52 eV, (+2/+1) 2.06 eV, (+1/0) 0.79 eV, (0/−1) 0.51 eV and (−1/−2) 0.25 eV below HSE06's conduction-band bottom.", "At a charge of +4, with two unpaired electrons and 90% of the atoms' spin on one Cr, it has 5 O at 1.78 to 1.93 Å. At a charge of +3, with three unpaired electrons and 89% of the atoms' spin on one Cr, it has 5 O at 1.88 to 2.01 Å. At a charge of +2, with four unpaired electrons and 86% of the atoms' spin on one Cr, it has 4 O at 1.92 to 1.96 Å. At a charge of +1, with three unpaired electrons and 87% of the atoms' spin on one Cr, it has 4 O at 1.97 Å. At a charge of 0, with two unpaired electrons and 73% of the atoms' spin on one Cr, it has 4 O at 1.98 to 2.01 Å.", "The defect's own relaxation in DD-RSH-CAM gained 0.33 eV at +6, 0.22 eV at +5, 0.11 eV at +4, 0.03 eV at +3, 0.02 eV at +2, 0.03 eV at +1, 0.30 eV at 0, 0.27 eV at −1 and 0.13 eV at −2.", "At a charge of +3 the defect can capture an electron from the conduction-band bottom, which frees 4.21 eV. The atoms then move, by 3.0 amu^½ Å in mass-weighted distance, and give 1.68 eV to phonons, so the emission peaks at 2.53 eV. Of that relaxation, 0.32 eV is the correction for the cell's size, mostly for the ions' polarisation beyond it. The motion and its forces are only those within the cell. By the forces that set off that motion, the phonons' mean energy is 61 meV, and so the Huang–Rhys factor is 27. That makes the band 0.76 eV wide at half its height in the cold, and 0.83 eV at 300 K. The two states' parabolas cross 0.95 eV up, which is the classical barrier to capture without light. Any error in DD-RSH-CAM's gap passes into these energies. Stiff modes rule the phonons' mean energy, so the Huang–Rhys factor is a lower bound. This isn't the light of a transition within Cr's own d or f shells, which wasn't calculated. This hybrid's light, as it's calculated here, wasn't checked against measurement.", "Where Cr has a partly filled d or f shell, its levels are less sure, since its starting structures and spins come from semilocal functionals, and a hybrid too can misplace such a shell.", "The charge 0 is stable by only 0.08 eV, which is within this method's error, so it may not be stable at all."]}, "run_times": ["HSE06 single point, with a search for lower states, in our DFT code (72 atoms): 380 s on 8 vCPUs (AMD EPYC).", "HSE06 relaxation, with a search for lower states, in our DFT code (72 atoms): 234 s on 8 vCPUs (AMD EPYC).", "HSE06 band edges of the host in our DFT code (12 atoms): 18 s on 16 vCPUs (AMD EPYC).", "HSE06 relaxation of the host's own cell in our DFT code (12 atoms): 77 s on 8 vCPUs (AMD EPYC).", "HSE06 band edges of the host in our DFT code (12 atoms): 34 s on 8 vCPUs (AMD EPYC).", "HSE06 relaxation, with a search for lower states, in our DFT code, 12 runs (73 atoms): 22 to 70 s each on one H200.", "DD-RSH-CAM single point, with a search for lower states, in our DFT code (72 atoms): 658 s on 8 vCPUs (AMD EPYC).", "DD-RSH-CAM relaxation, with a search for lower states, in our DFT code (72 atoms): 457 s on 8 vCPUs (AMD EPYC).", "DD-RSH-CAM band edges of the host in our DFT code (12 atoms): 44 s on 16 vCPUs (AMD EPYC).", "DD-RSH-CAM relaxation of the host's own cell in our DFT code (12 atoms): 110 s on 8 vCPUs (AMD EPYC).", "DD-RSH-CAM band edges of the host in our DFT code (12 atoms): 155 s on 8 vCPUs (Intel Xeon).", "DD-RSH-CAM relaxation, with a search for lower states, in our DFT code, 12 runs (73 atoms): 40 to 90 s each on one H200.", "HSE06 single point, with a search for lower states, in our DFT code (73 atoms): 16 s on one H200.", "DD-RSH-CAM single point, with a search for lower states, in our DFT code (73 atoms): 27 s on one H200.", "HSE06 single point of a reference in our DFT code (2 atoms): 29 s on 8 vCPUs (AMD EPYC).", "r²SCAN single point, with a search for lower states, in our DFT code, 9 runs (72 to 73 atoms): 57 to 233 s each on 8 vCPUs (AMD EPYC, Intel Xeon).", "r²SCAN single point of a reference in our DFT code (2 atoms): 8 s on 8 vCPUs (AMD EPYC)."]}